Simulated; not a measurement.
{"formula": "CuGaSeS", "space_group": "I2_12_12_1", "property": "piezoelectric response", "method": {"name": "r²SCAN, from the Berry phases and stresses of strained cells, the Born charges and the vibrations at Γ, at 0 K", "program": "dft", "known_error": "In our tests of r²SCAN on three crystals like wurtzite, d₃₃ was 2 to 20% from the measured one, and a soft crystal's coefficients, or those whose electrons' and atoms' parts largely cancel, can be much further off."}, "notes": ["The coefficients are the independent ones of one domain, in Voigt's notation, with x along a and y in the plane of a and b. e is for a held strain, and d for a free crystal.", "The remaining notes are on the crystal's structure and ground state.", "r²SCAN puts Cu's and Ag's filled d levels too high, so such a compound's gap is typically 0.6 to 1.1 eV too narrow, and can close."], "caution": "Some of these results are doubtful; see the notes after them.", "values": {"largest_longitudinal_e_C_per_m2": 0.02, "largest_longitudinal_d_pC_per_N": 0.2, "largest_shear_d_pC_per_N": 0.6, "size_of_hydrostatic_d_pC_per_N": 0.0, "largest_longitudinal_g_mV_m_per_N": 2.3, "largest_thickness_coupling_k2_percent": 0.0, "largest_shear_thickness_coupling_k2_percent": 0.0, "largest_clamped_film_e31f_C_per_m2": 0.03, "largest_harvesting_figure_GPa": 0.0, "e_C_per_m2": {"e14": 0.03, "e25": 0.0, "e36": 0.03}, "d_pC_per_N": {"d14": 0.6, "d25": 0.0, "d36": 0.5}, "elastic_constants_GPa": {"C11": 105, "C12": 62.9, "C13": 62.4, "C22": 106, "C23": 63.4, "C33": 108, "C44": 49.0, "C55": 47.1, "C66": 49.9}}, "structure": {"cell": {"a": 5.437, "b": 5.477, "c": 10.821}, "sites": [["Cu", "4c", 0, 0.25, 0.1101], ["Ga", "4c", 0, 0.25, 0.6216], ["Se", "4a", 0.7593, 0, 0.25], ["S", "4b", 0.25, 0.9949, 0]], "relaxed_in": "r²SCAN", "starting_structure": "a calculated one from the Materials Project"}, "ground_state": {"method": "r²SCAN", "program": "dft", "energy_above_hull_meV_per_atom": 8, "magnetic_order": "none"}, "notes_on_the_results": {"notes": ["The longitudinal e is largest in size along (x, y, z) = (0.58, 0.58, 0.58), at +0.02 C/m². Of that, −0.75 comes from the electrons with the atoms held, and +0.77 from the atoms' shifts.", "A plate's most nearly longitudinal thickness vibration has a coupling k² of under 0.1%, however the plate is cut. A shear thickness vibration's k² is under 0.1% in any cut.", "In a film that its substrate holds in the plane, the transverse coefficient e₃₁,f, which is the charge on its faces for a stretch in the plane, is up to 0.03 C/m² in size, with the film's normal along a. The harvesting figure e₃₁,f²/ε is under 0.1 GPa.", "In size, the largest longitudinal d is 0.2 pC/N, along (x, y, z) = (0.58, 0.58, 0.58). The largest voltage coefficient g of a plate with electrodes on its faces, which is d over the free crystal's permittivity, both along its normal, is 2.3 mV m/N, along (x, y, z) = (0.58, 0.58, 0.57). The largest shear coefficient of any cut is 0.6 pC/N in size, with the field along a, and the shear in the plane normal to the field. The crystal isn't polar, so an equal pressure on all sides gives no polarisation.", "No total e here reaches 0.1 C/m², and two programs' values can differ by 0.02 C/m², so e and the figures that follow from it are rough."]}, "run_times": {"this_property": ["r²SCAN DFPT Γ-point phonons, permittivity and Born charges with their ground state (8 atoms, 128 k-points, 10×10×10 k-mesh for the density and further k-points of its own for the field's response): 81 s on 16 vCPUs (AMD EPYC).", "r²SCAN single point with Berry-phase polarisation (8 atoms, 9×9×9 k-mesh): 59 s on 4 vCPUs (AMD EPYC).", "r²SCAN single point with Berry-phase polarisation, 6 runs (8 atoms, 9×9×9 k-mesh): 35 to 60 s each on 16 vCPUs (AMD EPYC), summing to 4.9 min.", "Together these used 1.7 vCPU-hours."]}}